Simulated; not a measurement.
{"formula": "Ti5CrCo6", "space_group": "Cmmm", "property": "magnetocrystalline anisotropy and orbital moments", "method": {"name": "r²SCAN with spin–orbit coupling, in the projected form, by second variation, summed by tetrahedra, without the spins' canting", "program": "dft", "known_error": "On 20 ferromagnetic metals in our tests, given their measured structures and orders, it had the measured easy direction for 16 and the anisotropy constant within a factor of two for 10, but another order can reverse its sign. r²SCAN has no unique form for spins that can tilt. On 60 random magnets with small cells, in the DFT code but with smearing, older PAW data and coarser k-meshes, the spin–orbit part in its multicollinear form, which we trust less, differed from the projected form's by a median of 21%, and had the other sign for 6."}, "notes": ["The anisotropy field is 2K/M, the magnetic hardness is √(K/μ₀M²), and the bound on the energy product is for a coercivity as large as that field.", "The anisotropy is for 0 K, and includes the dipolar energy. We haven't tested the orbital moments against measurements.", "An element's sites are numbered as they come in the structure.", "The remaining notes are on the crystal's structure and ground state.", "r²SCAN can give a metal moments that are too large, or that the real one lacks, and can choose the wrong order."], "structure": {"cell": {"a": 4.198, "b": 12.582, "c": 5.938}, "sites": [["Ti", "2a", 0, 0, 0], ["Ti", "4i", 0, 0.3333, 0], ["Ti", "4j", 0, 0.339, 0.5], ["Cr", "2d", 0, 0, 0.5], ["Co", "4l", 0, 0.5, 0.2433], ["Co", "8n", 0, 0.1689, 0.25]], "relaxed_in": "r²SCAN", "starting_structure": "a calculated one from the Alexandria database"}, "values": {"anisotropy_constant_MJ_per_m3": 0.015, "anisotropy_energy_meV_per_magnetic_atom": 0.0021, "easy_axis": "b", "hard_axis": "c", "direction_is_clear_of_the_k_point_error": true, "anisotropy_field_T": 0.064, "magnetic_hardness_parameter": 0.24, "bound_on_the_energy_product_kJ_per_m3": 26, "spin_magnetisation_T": 0.58, "orbital_moments_μB": {"spins along b": {"Ti1": -0.011, "Ti2": -0.013, "Ti3": -0.014, "Cr": -0.008, "Co1": 0.042, "Co2": 0.042}, "spins along a": {"Ti1": -0.01, "Ti2": -0.013, "Ti3": -0.013, "Cr": -0.01, "Co1": 0.042, "Co2": 0.042}}}, "ground_state": {"method": "r²SCAN", "program": "dft", "energy_above_hull_meV_per_atom": 0, "magnetic_order": "ferromagnetic"}, "notes_on_the_results": {"notes": ["Spin–orbit coupling is added to the collinear state by second variation. In r²SCAN the spin moments within atomic spheres are Ti1 −0.33, Ti2 −0.32, Ti3 −0.41, Cr 2.73, Co1 1.40, Co2 1.36 μB. The magnetic atoms are taken to be those of Cr, Co1 and Co2.", "The easiest direction is b. Spins along a cost 0.0021 meV per magnetic atom more, and along c, the hardest, 0.0080. The barrier between the first two is K = 0.0147 MJ/m³, to within about 0.0035 from the k-points and how they are summed.", "In meV per magnetic atom, the energy along a less that along b is made of +0.0039 from spin–orbit coupling in second variation with smearing, +0.0006 from removing the smearing and −0.0024 from the dipolar fields between the atoms (without a sample's shape). Half the change in each element's spin–orbit energy is Ti +0.0002, Cr −0.0024, Co +0.0062. That splits what two elements cause together equally between them, and would add up to the first part if second order were exact.", "Orbital moments are means over a site's atoms, projected on orthogonalised (Löwdin) atomic orbitals, in second variation, and positive where parallel to the atom's spin.", "The dipolar part is summed over the spin density of the run without spin–orbit coupling. It leaves out each atom's field on itself, taking an atom to be all the points that lie nearest to it. With touching spheres as the atoms, it would be −0.0025 meV per magnetic atom, in place of −0.0024.", "In its projected form, r²SCAN sees the spin density only along the direction that is being tested, so a tilt of the spins away from that direction has no exchange field. Symmetry lets the spins cant when they lie along some of these directions. The projected form leaves out the energy of that canting, which can exceed the whole anisotropy, and reverse its sign.", "The finest k-mesh has 2,400 points. The directions' energies are summed on it by tetrahedra, which have no smearing but converge more slowly with the k-mesh. The density, the spin and orbital moments and the elements' shares have a Gaussian smearing of 0.1 eV. The PAW data and the cutoff, of 561 eV, are the defaults of the DFT code."]}, "run_times": {"this_property": ["r²SCAN single point (12 atoms, 300 k-points, spin-polarised): 27 s on 8 vCPUs (Intel Xeon).", "NumPy and SciPy, dipolar sum over the spin density: 5 s on 8 vCPUs (Intel Xeon).", "r²SCAN single point with force-theorem magnetic anisotropy, continued from the converged state (12 atoms, 300 k-points, 2,400-point k-mesh for the non-self-consistent bands, spin-polarised): 4.2 min on 8 vCPUs (Intel Xeon).", "Together these used 38 vCPU-minutes."]}}